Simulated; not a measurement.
{"formula": "Rb2NaFeOF5", "space_group": "I4mm", "property": "relaxed structure and formation energy", "method": {"name": "r²SCAN+U (U = 2.5 eV on Fe)", "program": "dft", "known_error": "On oxides and halides with a U in our tests, it missed measured formation enthalpies by 0.03 eV per atom and volumes by 1% on average. Its competing phases and elements may have used any of our builds. Put on one zero, their energies agreed within 0.13 meV per atom in nine of ten, but about one magnetic run in fifty ended in another state."}, "notes": ["A learned potential took the relaxation's first steps, and DFT finished it. No distortion of lower symmetry was looked for, except any that an order of spins or orbitals brings, so the crystal may be unstable against one.", "The hull is built from a list of measured and predicted phases of these elements, in the same method. Most of those were relaxed by a learned potential and then loosely by DFT, which in a few left the potential's cell as it was.", "The energies of the metals with a U, and of O₂, F₂ and Cl₂, each have a shift that is fitted to measured formation enthalpies.", "In our tests on fluorides of Cr and Co, the method favoured the metal's higher valence by about 0.2 eV per metal atom, which bears on the energy above the hull.", "A label such as F1 counts that element's sites, in the structure's order.", "The formation energy is relative to bcc Rb, bcc Na, Fe's fitted energy, O₂'s fitted energy and F₂'s fitted energy.", "Our list of phases has no other structure of this formula, so none was compared.", "Its gap is called direct or indirect in the zone of the magnetic cell, which is twice as large as the crystal's primitive cell and folds its bands.", "In our tests on five chlorides and bromides, the gap in r²SCAN with a U was up to 1.5 eV too narrow. We have tested no fluoride, whose gap may be several eV too narrow.", "r²SCAN+U can choose the wrong magnetic order, or give one to a crystal that really has none."], "caution": "Some of these results are doubtful; see the notes after them.", "values": {"formation_energy_eV_per_atom": -2.623, "energy_above_hull_meV_per_atom": 84, "band_gap_eV": 1.97, "gap_is_direct": false, "least_direct_gap_eV": 2.03, "density_g_per_cm3": 4.05, "volume_Å3_per_atom": 14.78, "magnetic_order": "antiferromagnetic", "kind_of_order_is_decided_in_this_method": false, "net_moment_μB_per_formula_unit": 0.0, "dimensions_of_bonding": 3, "is_polar": true, "nearest_neighbours_Å": {"Fe–O": 1.66, "Fe–F": 1.91, "Na–F": 2.28, "Rb–F": 2.94}, "neighbours": {"Rb": "10 F (4 at 2.94, 4 at 2.98 and 2 at 3.00 Å) and 2 O at 3.01 Å [RbF₁₀O₂ cuboctahedron]", "Na": "5 F (4 at 2.28 and 1 at 2.29 Å) and 1 O at 2.41 Å [NaF₅O octahedron]", "Fe": "1 O at 1.66 Å and 5 F (1 at 1.91 and 4 at 1.95 Å) [FeOF₅ octahedron, uneven bonds, angles 87 to 93°]", "O": "1 Fe at 1.66 Å, 1 Na at 2.41 Å and 4 Rb at 3.01 Å", "F1": "1 Fe at 1.91 Å, 1 Na at 2.29 Å and 4 Rb at 3.00 Å", "F2": "1 Fe at 1.95 Å, 1 Na at 2.28 Å and 4 Rb (2 at 2.94 and 2 at 2.98 Å)"}, "shortest_distances_of_other_pairs_Å": {"Rb–Fe": 3.59, "Rb–Na": 3.62}, "lowest_mixture_of_other_formulas": [{"formula": "Rb2NaFeF6", "space_group": "Fm-3m", "share_of_atoms": 0.744, "formation_energy_eV_per_atom": -2.975, "structure_is_from": "the Materials Project"}, {"formula": "Rb2Na(O2)4", "space_group": "Immm", "share_of_atoms": 0.085, "formation_energy_eV_per_atom": -0.861, "structure_is_from": "Alexandria"}, {"formula": "RbF", "space_group": "Fm-3m", "share_of_atoms": 0.072, "formation_energy_eV_per_atom": -2.881, "structure_is_from": "the Materials Project"}, {"formula": "Fe2O3", "space_group": "R-3c", "share_of_atoms": 0.064, "formation_energy_eV_per_atom": -1.703, "structure_is_from": "the Materials Project"}, {"formula": "NaF", "space_group": "Fm-3m", "share_of_atoms": 0.036, "formation_energy_eV_per_atom": -2.962, "structure_is_from": "the Materials Project"}], "energy_above_that_mixture_meV_per_atom": 84}, "structure": {"cell": {"a": 5.978, "c": 8.274}, "sites": [["Rb", "4b", 0, 0.5, 0], ["Na", "2a", 0, 0, 0.2475], ["Fe", "2a", 0, 0, 0.7393], ["O", "2a", 0, 0, 0.5388], ["F", "2a", 0, 0, 0.9705], ["F", "8c", 0.2304, 0.2304, 0.7535]], "relaxed_in": "r²SCAN+U (U = 2.5 eV on Fe)", "before_relaxation": {"source": "a calculated one from the Open Quantum Materials Database", "space_group": "I4mm", "cell": {"a": 5.877, "c": 8.116}, "sites": [["Rb", "4b", 0, 0.5, 0], ["Na", "2a", 0, 0, 0.249], ["Fe", "2a", 0, 0, 0.7402], ["O", "2a", 0, 0, 0.5347], ["F", "2a", 0, 0, 0.9759], ["F", "8c", 0.2335, 0.2335, 0.7548]]}}, "notes_on_the_results": {"notes": ["Through its 1 O and 5 F, Na shares corners with 6 Fe. Through its 1 O and 5 F, Fe shares corners with 6 Na. That count leaves out Rb.", "The magnetic order is undecided, since the lowest states are too close to rank with confidence.", "The gap depends on the order: in r²SCAN+U and on the same k-points, another state, with a net moment of 4.0 μB per formula unit, has a gap that is 0.25 eV narrower.", "Occupations of the d shells' natural orbitals, out of 1 for each spin, with U = 2.5 eV on Fe: Fe, majority 1.00, 0.99 × 3, 0.65 and minority 0.33, 0.26 × 2, 0.20, 0.08.", "The electrons with a U may settle in several states, and this is the lowest that a search found in this cell."]}, "run_times": {"relaxation_and_ground_state": ["The learned potential PET-OMat, first guess at the structure, which DFT may not use (10 atoms): 6 s on 4 vCPUs (AMD EPYC).", "r²SCAN+U single point, 12 runs (spin-polarised): from 12 s (10 atoms, 75 k-points) to 41 s (10 atoms, 7×7×7 k-mesh) on 4 vCPUs (Intel Xeon), summing to 4.0 min.", "r²SCAN+U single point (20 atoms, 192 k-points, spin-polarised): 16 s on 16 vCPUs (AMD EPYC).", "r²SCAN+U search for the lowest filling of the orbitals, 2 runs (spin-polarised, light settings): 10 s (10 atoms, 16 k-points) and 25 s (20 atoms, 8 k-points) on 4 vCPUs (Intel Xeon).", "r²SCAN+U relaxation (10 atoms, 75 k-points, spin-polarised, 6 steps): 35 s on 4 vCPUs (Intel Xeon).", "r²SCAN+U single point (10 atoms, 75 k-points, light settings): 10 s on 4 vCPUs (Intel Xeon).", "r²SCAN+U single point with band energies, 2 runs (20 atoms, 192 k-points, spin-polarised): 26 s (bands at 14 k-points) and 34 s (bands at 58 k-points) on 16 vCPUs (Intel Xeon).", "Together these used 42 vCPU-minutes."]}}